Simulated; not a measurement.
{"property": "core-level binding energies and their shifts (XPS)", "molecule": "LaCp3", "molecule_name": "tris(cyclopentadienyl)lanthanum", "structure_from": "One conformer of a single free molecule, which r²SCAN+rVV10 in our DFT code relaxed from the learned potential OrbMol's. Some such vapours are largely dimers, and some of these compounds may never have been made.", "series": ["Core levels of compounds of La, as free molecules, changing the ligands", "Core levels of the compounds MCp3, as free molecules, changing the central atom M"], "definition": "A binding energy is the energy that takes one electron out of that atom's core shell, with the other electrons relaxed and the nuclei held, as in the main line of an X-ray photoelectron spectrum (XPS). It counts from the vacuum level. A shift is this line less the other, so that a positive one is a higher binding energy. Its initial-state part is the change in the depth of the shell's Kohn–Sham level without a hole, and its final-state part is the rest, which is negative where the hole is better screened. Satellites, multiplets and vibrations are left out.", "method": "Plane-wave PAW DFT in VASP 6.6.1, in r²SCAN, HSE06, RPBE and PBEsol, all on that one structure, with a cutoff of 450 eV, real-space projectors, Gaussian smearing of 0.05 eV and a cube 17 Å wide, with the Coulomb kernel cut off. The PAW files are La, C and H. Each energy is the difference of two self-consistent total energies, with and without the hole (ΔSCF). The hole is spherical and has no spin, and the rest of the core is frozen. The runs have no spin. The electron leaves the molecule. With a hole the bands' fillings are held, with few or no empty bands, so VASP's warnings of too few bands and of their order are expected. The energy is minimised until a step gains under 3 meV, or for at most 40 steps (twice, if those still gain over 30), in PBEsol from the ground state's orbitals, and then in each other functional from the last one's. That aims at the state which grows out of the ground state, though where the hole pulls an empty level down, electrons can drift into it. Charges are Bader's, from critic2, and count the hole's own. They're only a rough guide to a shift, since a hole makes its atom's basin swell, and the border between two atoms of one element moves easily.", "scale": "The calculation gives only differences, so each functional is made to match one measured line of each element, which no shift depends on: C 1s at 290.84 eV in CH4 gas (as given by Wang and Chong, 2025).", "known_errors": "Our lab check was on free molecules. r²SCAN missed 90 measured shifts between two gases or two atoms of one by 0.14 eV on average, or 7% of their mean size (HSE06 by 0.16 eV, RPBE by 0.21 eV and PBEsol by 0.17 eV), and by 0.8 at most, and had the right sign in 86 of the 86 of 0.2 eV or more. That met our own marks. It didn't cover all of this molecule's elements. On the molecules by which we chose the PAW files, r²SCAN's shifts differed on average from those of all-electron PySCF, whose whole core relaxes, by 0.05 eV for C (1%; 10 molecules; 0.03 eV in the final-state part alone). A line also depends on its structure: bonds 0.02 Å shorter moved one molecule's Hf 4f by 0.22 eV.", "not_calculated": "La's line, which charge transfer splits in two.", "lines": [{"line": "C 1s", "atom": "C1", "which_is": "C bonded to H, 2 C and La", "atoms_like_it_with_itself": 15, "bond_lengths_ang": {"H": [1.08], "C": [1.41, 1.42], "La": [2.82]}, "binding_energy_eV": {"r²SCAN": 289.61, "HSE06": 289.66, "RPBE": 289.52, "PBEsol": 289.72}, "shifts": [{"from": "free CH4's C bonded to 4 H", "eV": {"r²SCAN": -1.23, "HSE06": -1.18, "RPBE": -1.32, "PBEsol": -1.12}, "initial-state_part_in_r²SCAN_eV": 0.46, "final-state_part_in_r²SCAN_eV": -1.69}], "in_r²SCAN": {"bader_charge_without_and_with_the_hole_e": [-0.1, -1.27], "range_of_the_like_atoms'_initial-state_shifts_from_this_one_eV": [-0.02, 0.05]}}], "agreement_of_the_functionals": {"shifts_whose_sign_they_agree_on": 1, "shifts_whose_sign_they_disagree_on": 0, "their_mean_span": "0.20 eV, or 16% of the shifts' mean size"}, "structure": {"about": "In Å. The atoms with lines are numbered.", "atoms": ["C1 0.00 0.00 0.00", "La -1.77 0.73 -2.07", "C -2.79 2.08 -4.36", "C -1.44 2.49 -4.26", "C -1.30 3.30 -3.12", "C -2.57 3.40 -2.50", "C -3.48 2.63 -3.26", "H -3.21 1.46 -5.13", "H -0.65 2.24 -4.96", "H -0.40 3.78 -2.78", "H -2.80 3.96 -1.60", "H -4.54 2.52 -3.06", "C 0.41 1.31 -0.36", "C -0.59 2.21 0.06", "C -1.63 1.46 0.66", "C -1.26 0.09 0.63", "H 0.56 -0.91 -0.17", "H 1.34 1.57 -0.84", "H -0.58 3.28 -0.07", "H -2.53 1.86 1.09", "H -1.83 -0.73 1.03", "C -3.25 -1.68 -2.09", "C -3.38 -1.16 -3.40", "C -2.13 -1.27 -4.03", "C -1.22 -1.84 -3.11", "C -1.92 -2.11 -1.91", "H -4.05 -1.76 -1.36", "H -4.28 -0.77 -3.84", "H -1.90 -0.97 -5.04", "H -0.18 -2.08 -3.30", "H -1.51 -2.56 -1.02"]}, "run_times": ["the ground state of a molecule in VASP, in PBEsol and then RPBE and then r²SCAN and then HSE06 (31 atoms): 294 s on 16 vCPUs (Intel Xeon).", "a core hole of a molecule in VASP, in PBEsol and then RPBE and then r²SCAN and then HSE06 (31 atoms): 491 s on 16 vCPUs (AMD EPYC)."]}